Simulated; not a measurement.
{"formula": "Ba(O2)2", "space_group": "C2", "property": "magnetic ordering temperature, exchange couplings and magnons", "method": {"name": "r²SCAN linear response, with a classical Monte Carlo", "program": "The DFT code and UppASD 6.0.2", "known_error": "Our tests had too few crystals with such spins to give its error."}, "notes": ["The spins are turned slightly, with all the electrons free to relax, and the energy is mapped on E = −Σ J e·e over pairs of unit vectors, so a positive J favours parallel spins.", "The response is on a k-mesh of 192 points, with 112 empty bands and a smearing of 0.05 eV.", "The Curie–Weiss temperature is much rougher than an ordering temperature, and can have the wrong sign where couplings compete.", "With the same couplings, quantum spins S would have mean-field and Curie–Weiss temperatures (S + 1)/S times as large as these classical ones.", "An element's sites are numbered as they come in the structure.", "The remaining notes are on the crystal's structure and ground state.", "Where the moments lie on non-metals, the gap in r²SCAN can be far narrower than a hybrid functional's.", "r²SCAN can choose the wrong magnetic order, or give one to a crystal that really has none."], "caution": "Some of these results are doubtful; see the notes after them.", "values": {"neel_temperature_K": null}, "structure": {"cell": {"a": 8.294, "b": 4.441, "c": 4.421, "beta": 108.78}, "sites": [["Ba", "2a", 0, 0, 0], ["O", "4c", 0.1447, 0.4906, 0.7877], ["O", "4c", 0.1879, 0.2605, 0.6395]], "relaxed_in": "r²SCAN", "starting_structure": "a calculated one from the Alexandria database"}, "ground_state": {"method": "r²SCAN", "program": "dft", "energy_above_hull_meV_per_atom": 86, "magnetic_order": "antiferromagnetic"}, "notes_on_the_results": {"notes": ["None of the figures below is given as a value, since its spins lie on molecules or small clusters, whose atoms turn together, and the model takes each atom for a spin of its own.", "In this calculation it is an insulator. Its spins are O1 0.45 and O2 0.47 μB, with what they induce around them.", "The chief couplings in meV, each with the first atom's number of such neighbours and how their spins lie: O1–O2 +199.8 (1 at 1.32 Å, parallel), +0.13 (1 at 2.74 Å, opposed), +1.3 (1 at 2.94 Å, parallel), −4.4 (1 at 4.07 Å, opposed); O1–O1 −0.26 (1 at 2.88 Å, opposed), −5.4 (2 at 3.06 Å, opposed); O2–O2 +0.10 (2 at 2.89 Å, parallel), −0.9 (1 at 2.96 Å, opposed), −5.0 (2 at 3.75 Å, opposed).", "All of one atom's couplings add up to: O1 +218, O2 +219 meV. In such a sum each counts as positive where it favours this order. The model fades them out between 7 and 14 Å, and each sum is of the faded ones, though the chief couplings are given whole. In the model, parallel spins lie 15 meV per spin above this order, with the structure held.", "In the model this order is stable against every small turn, so no spiral, canting or other order lies lower.", "In a classical Monte Carlo (UppASD) it orders at 67 K, against 844 K in mean field. Many other orders have almost the same energy, and the order in which the simulated sample began may only be frozen in, so the Monte Carlo's figure is an upper bound. The Curie–Weiss temperature is +727 K for these classical spins.", "Magnons, by UppASD's linear spin-wave theory without anisotropy: their band is 1810 meV wide, and long waves travel at 25 km/s in the fastest direction and 8.4 in the slowest. The highest magnons lie above this calculation's gap of about 0.66 eV, though the theory assumes that they lie far below the electrons' own excitations. So their bandwidth may be far too high."]}, "run_times": {"this_property": ["r²SCAN single point (10 atoms, 100 k-points, spin-polarised, light settings): 13 s on 4 vCPUs (AMD EPYC).", "r²SCAN single point with exchange couplings (10 atoms, 192 k-points, spin-polarised): 6.3 min on 16 vCPUs (AMD EPYC).", "UppASD, classical Heisenberg Monte Carlo temperature scan with the model's ground state and spin waves (8 spins and 2,414 couplings per cell, supercells of some thousands of spins): 29 s on 16 vCPUs (AMD EPYC).", "Together these used 1.8 vCPU-hours."]}}